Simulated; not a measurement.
{"formula": "BaNdZn3GaO7", "space_group": "P6_3mc", "property": "phonon spectrum", "method": {"name": "harmonic phonons by finite displacements in r²SCAN", "program": "Our DFT code for the forces and phonopy 4.13 for the interpolation, with our own scripts for the force constants and sums", "known_error": "In our tests of r²SCAN, 11 of 136 crystals with a measured structure had an imaginary mode, and in 7 crystals whose lowest mode was at 20i to 73i cm⁻¹, VASP's lay within 9 cm⁻¹ of it."}, "notes": ["The force constants are from frozen waves at 4 distinct wavevectors, on a superlattice that is at least 12 Å across.", "The LO–TO splitting is from Born charges and ε∞ found by perturbation theory in our DFT code with r²SCAN.", "The zone's boundary is listed only where a wave doubles the cell.", "The dispersion's lines are in the reciprocal axes of the conventional cell, and run from Γ up to the wave that doubles the primitive cell. A point with * is interpolated, which is least sure for the lowest branches, and can make a real mode imaginary. At ζ = 0 the longitudinal modes have their shift for that direction.", "A negative frequency is an imaginary one.", "Our tests of these vibrations against measurement had no crystal with a partly filled 4f shell in the core.", "The remaining notes are on the crystal's structure and ground state.", "Nd is calculated as trivalent, with its 4f electrons held in the core, so their moment and levels are left out. Its PAW file is pslibrary's, regenerated with an added f projector that was set by agreement with VASP.", "The gap in r²SCAN is usually too narrow, but the 4f levels that are left out, above all Pr's and Tb's, can really lie inside a wide gap, and make the real one narrower still."], "caution": "Some of these results are doubtful; see the notes after them.", "structure": {"cell": {"a": 6.419, "c": 10.514}, "sites": [["Ba", "2b", "1/3", "2/3", 0], ["Nd", "2b", "1/3", "2/3", 0.3438], ["Zn", "6c", 0.1692, 0.8308, 0.6562], ["Ga", "2a", 0, 0, 0.4068], ["O", "2a", 0, 0, 0.2282], ["O", "6c", 0.1549, 0.8451, 0.4673], ["O", "6c", 0.4945, 0.5055, 0.199]], "relaxed_in": "r²SCAN", "starting_structure": "a calculated one from the Open Quantum Materials Database"}, "values": {"has_imaginary_modes": true, "most_imaginary_frequency_cm-1": -95, "most_imaginary_at": "Γ", "highest_frequency_cm-1": 694, "optical_frequencies_at_gamma_cm-1": [-95, -82, -6, -6, 16, 16, 68, 72, 72, 84, 84, 94, 94, 102, 104, 104, 114, 114, 119, 124, 131, 140, 140, 154, 156, 156, 167, 176, 176, 186, 198, 198, 215, 215, 230, 238, 242, 242, 260, 264, 274, 274, 275, 275, 326, 390, 390, 397, 397, 435, 435, 435, 435, 439, 478, 478, 484, 484, 514, 514, 528, 558, 558, 560, 564, 564, 568, 599, 623, 623, 625, 628, 628, 689, 694], "frequencies_at_zone_boundary_cm-1": {"M": [-91, -53, 33, 40, 54, 61, 65, 65, 80, 90, 94, 99, 101, 102, 102, 104, 111, 114, 116, 123, 130, 135, 136, 141, 152, 160, 164, 164, 168, 168, 171, 174, 186, 188, 196, 206, 225, 226, 233, 235, 240, 241, 251, 252, 262, 274, 312, 339, 392, 404, 406, 435, 437, 439, 441, 446, 459, 469, 478, 485, 522, 528, 530, 530, 547, 551, 554, 557, 569, 575, 598, 610, 625, 625, 668, 672, 686, 689], "A": [-89, -89, 8, 8, 8, 8, 49, 49, 49, 49, 67, 67, 90, 90, 90, 90, 116, 116, 116, 116, 116, 116, 122, 122, 139, 139, 139, 139, 144, 144, 190, 190, 190, 190, 221, 221, 229, 229, 229, 229, 259, 259, 275, 275, 275, 275, 320, 320, 394, 394, 394, 394, 435, 435, 435, 435, 481, 481, 481, 481, 514, 514, 537, 537, 561, 561, 561, 561, 568, 568, 621, 621, 626, 626, 626, 626, 693, 693], "L": [-72, -72, 39, 39, 49, 49, 66, 66, 82, 82, 94, 94, 95, 95, 102, 102, 121, 121, 125, 125, 134, 134, 140, 140, 157, 157, 162, 162, 170, 170, 172, 172, 179, 179, 200, 200, 227, 227, 230, 230, 246, 246, 252, 252, 268, 268, 325, 325, 400, 400, 418, 418, 436, 436, 444, 444, 467, 467, 482, 482, 525, 525, 529, 529, 552, 552, 553, 553, 573, 573, 604, 604, 625, 625, 669, 669, 688, 688]}, "dispersion_cm-1": {"(ζ, 0, 0)": {"ζ = 0": [-95, -82, -6, -6, 0, 0, 0, 16, 56, 68, 72, 72, 84, 84, 94, 96, 102, 104, 104, 114, 115, 119, 124, 131, 140, 144, 154, 156, 156, 167, 176, 176, 186, 198, 214, 215, 230, 237, 238, 242, 242, 260, 264, 274, 274, 275, 286, 326, 390, 390, 397, 414, 435, 435, 435, 439, 462, 478, 478, 484, 514, 514, 522, 528, 558, 558, 560, 564, 568, 583, 599, 623, 625, 628, 628, 671, 689, 694], "ζ = 1/4*": [-87, -74, 21, 36, 38, 42, 48, 55, 68, 79, 83, 88, 94, 99, 100, 101, 105, 109, 115, 119, 122, 128, 133, 133, 134, 144, 149, 158, 164, 170, 171, 181, 191, 193, 205, 217, 221, 234, 234, 237, 241, 255, 257, 259, 269, 274, 300, 334, 391, 397, 402, 427, 434, 437, 438, 442, 459, 475, 478, 485, 520, 520, 522, 530, 552, 555, 560, 561, 565, 581, 598, 611, 623, 628, 654, 673, 688, 692], "ζ = 1/2": [-91, -53, 33, 40, 54, 61, 65, 65, 80, 90, 94, 99, 101, 102, 102, 104, 111, 114, 116, 123, 130, 135, 136, 141, 152, 160, 164, 164, 168, 168, 171, 174, 186, 188, 196, 206, 225, 226, 233, 235, 240, 241, 251, 252, 262, 274, 312, 339, 392, 404, 406, 435, 437, 439, 441, 446, 459, 469, 478, 485, 522, 528, 530, 530, 547, 551, 554, 557, 569, 575, 598, 610, 625, 625, 668, 672, 686, 689]}, "(ζ, ζ, 0)": {"ζ = 0": [-95, -82, -6, -6, 0, 0, 0, 16, 56, 68, 72, 72, 84, 84, 94, 96, 102, 104, 104, 114, 115, 119, 124, 131, 140, 144, 154, 156, 156, 167, 176, 176, 186, 198, 214, 215, 230, 237, 238, 242, 242, 260, 264, 274, 274, 275, 286, 326, 390, 390, 397, 414, 435, 435, 435, 439, 462, 478, 478, 484, 514, 514, 522, 528, 558, 558, 560, 564, 568, 583, 599, 623, 625, 628, 628, 671, 689, 694], "ζ = 1/3*": [-89, -32, 47, 47, 62, 62, 64, 81, 87, 87, 91, 94, 94, 105, 110, 110, 114, 114, 116, 123, 132, 132, 139, 139, 158, 159, 159, 167, 169, 169, 174, 186, 186, 191, 191, 203, 215, 224, 224, 229, 246, 246, 251, 253, 261, 261, 329, 329, 400, 400, 430, 430, 438, 438, 441, 447, 453, 453, 486, 490, 526, 526, 539, 539, 542, 542, 548, 561, 568, 568, 597, 610, 626, 626, 673, 673, 685, 685], "ζ = 1/2": [-91, -53, 33, 40, 54, 61, 65, 65, 80, 90, 94, 99, 101, 102, 102, 104, 111, 114, 116, 123, 130, 135, 136, 141, 152, 160, 164, 164, 168, 168, 171, 174, 186, 188, 196, 206, 225, 226, 233, 235, 240, 241, 251, 252, 262, 274, 312, 339, 392, 404, 406, 435, 437, 439, 441, 446, 459, 469, 478, 485, 522, 528, 530, 530, 547, 551, 554, 557, 569, 575, 598, 610, 625, 625, 668, 672, 686, 689]}, "(0, 0, ζ)": {"ζ = 0": [-95, -82, -6, -6, 0, 0, 0, 16, 16, 68, 72, 72, 84, 84, 94, 94, 104, 104, 111, 114, 114, 119, 124, 131, 140, 140, 154, 156, 156, 167, 176, 176, 186, 198, 198, 215, 215, 231, 242, 242, 256, 264, 274, 274, 275, 275, 312, 326, 390, 390, 397, 397, 435, 435, 435, 435, 478, 478, 484, 484, 514, 514, 528, 546, 558, 558, 564, 564, 568, 568, 617, 623, 623, 625, 628, 628, 692, 694], "ζ = 1/4*": [-94, -84, -2, -2, 10, 10, 28, 28, 40, 65, 65, 70, 85, 85, 93, 93, 109, 109, 110, 116, 116, 120, 123, 133, 138, 138, 146, 149, 149, 152, 182, 182, 196, 196, 204, 220, 220, 229, 238, 238, 256, 263, 275, 275, 275, 275, 314, 324, 391, 391, 396, 396, 435, 435, 435, 435, 479, 479, 484, 484, 514, 514, 531, 543, 559, 559, 563, 563, 568, 568, 618, 624, 624, 624, 627, 627, 692, 694], "ζ = 1/2": [-89, -89, 8, 8, 8, 8, 49, 49, 49, 49, 67, 67, 90, 90, 90, 90, 116, 116, 116, 116, 116, 116, 122, 122, 139, 139, 139, 139, 144, 144, 190, 190, 190, 190, 221, 221, 229, 229, 229, 229, 259, 259, 275, 275, 275, 275, 320, 320, 394, 394, 394, 394, 435, 435, 435, 435, 481, 481, 481, 481, 514, 514, 537, 537, 561, 561, 561, 561, 568, 568, 621, 621, 626, 626, 626, 626, 693, 693]}}, "density_of_states": {"bin_width_cm-1": 40, "percent_of_modes": [2, 7, 12, 11, 9, 7, 8, 1, 2, 2, 7, 5, 3, 9, 4, 5, 2, 3], "percent_imaginary": 2.6}, "mean_frequency_cm-1": null, "zero_point_energy_meV_per_atom": null, "vibrational_entropy_J_per_K_mol_atoms": null, "isochoric_heat_capacity_J_per_K_mol_atoms": null}, "ground_state": {"method": "r²SCAN", "program": "our DFT code", "energy_above_hull_meV_per_atom": 5, "magnetic_order_without_4f_moments": "none"}, "notes_on_the_results": {"notes": ["There are imaginary modes at 4 of the 4 wavevectors that were calculated. The lowest calculated mode is 95i cm⁻¹ at Γ. It has 92% of its kinetic energy on O, and moves the atoms mostly perpendicular to c. O moves furthest. So the crystal would distort at 0 K, unless zero-point motion prevents it. Heat can make such a structure stable, which harmonic phonons can't show.", "The optical frequencies at Γ are without the shift of the longitudinal modes, which takes none above the highest.", "The sums over the modes don't count as values, since they need every mode to be real. With every imaginary mode, which is 2.6% of all, taken as a real one of the same size, the sums over the zone give a mean frequency of 298 cm⁻¹, a zero-point energy of 55.4 meV per atom, and at 298 K an entropy of 25.7 and a heat capacity of 20.3 J/(K·mol of atoms). The lowest gap in the spectrum runs from 275 to 286 cm⁻¹."]}, "run_times": {"this_property": ["Our DFT code, r²SCAN single point (26 atoms, 144 k-points): 80 s on 4 vCPUs (AMD EPYC).", "Our DFT code, r²SCAN single point, 76 runs: from 32 s (26 atoms, 144 k-points) to 1.7 min (52 atoms, 72 k-points) on 16 vCPUs, summing to 90 min.", "Our DFT code, r²SCAN DFPT permittivity and Born charges with their ground state (26 atoms, 75 k-points, 144-point k-mesh for the field's response in a reduced basis): 3.9 min on 16 vCPUs (AMD EPYC).", "phonopy, phonon spectrum and thermal properties from given force constants (26 atoms): 6 s on 4 vCPUs (AMD EPYC).", "phonopy, phonon density of states from given force constants (26 atoms): 4 s on 4 vCPUs (AMD EPYC).", "phonopy, phonon dispersion from given force constants (26 atoms): 2 s on 4 vCPUs (AMD EPYC).", "Together these used 25 vCPU-hours."]}}